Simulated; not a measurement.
{"step": "cyclo[C(O)CCHCH2CCHCHCH2]* → cyclo[CCCH2CHCHCCH2CH]* + O*", "face": "Rh(211)", "about": "Part of a network of reactions for the thermal atomic layer deposition of Rh on itself. The slab was cut from the crystal at rev-vdW-DF2's lattice (a = 3.811 Å), and is 8.4 Å thick, with its lowest 50% of atoms held. It has (111) terraces three atoms wide, between (100) steps. In rev-vdW-DF2's tests of this slab with Cl, CO and an adatom, a finer k-mesh than the energies' moved an energy of adsorption by up to 0.02 eV (1.3%), a wider cell (where the site was the same) by 0.006 eV (0.4%), and more held layers by 0.03 eV (1.7%), where the percentages are of those energies' mean size. The clean slab has no moment in rev-vdW-DF2, but r²SCAN+rVV10 has a magnetic state that is 2 meV an atom lower, which isn't used.", "method": "Plane-wave PAW DFT in our DFT code. rev-vdW-DF2 made the structures and vibrations, from starts that learned potentials proposed, and r²SCAN+rVV10, optB88-vdW and RPBE are single points on those structures. optB88-vdW is close kin to rev-vdW-DF2, so their agreement shows little, and RPBE has no dispersion, so it binds large fragments too weakly. A star marks what is adsorbed. Each fragment is alone in its cell on a clean face, where a film that grows is crowded and rough. Energies are electronic, with no zero-point energy unless they say so. The slab is Rh72, with its lowest 36 atoms held, in a cell of 1.07 nm² by 25 Å, with a dipole correction. Its k-mesh is 2×2 shifted for structures and 3×3 for energies, which are extrapolated from a Gaussian smearing of 0.2 eV. Each energy had a search for lower electronic states. rev-vdW-DF2's also tested for a magnet, and the other methods have spin only where it found one. Wavenumbers are with the slab held still, so by the reduced mass the stretch of a bond to one of its atoms is too low, by up to about half where that atom is much the lighter. Reactants and products are each at their lowest found, and apart, from runs that aren't among those timed here. Atoms count as bonded within 1.22 times the sum of their covalent radii plus 0.1 Å, and hollows of different stacking aren't told apart.", "search": "The learned potential PET-MAD began 18 scans and 40 guesses with the bonds half made, and refined the lowest, which it also tried at 24 other places. Another learned potential climbed from 32 copies of the lowest tops. DFT tried 1 of the lowest paths, and a lower one may exist. Moves between sites and conformers are taken to be faster than the step. One calculator jumped between all these structures, which is the likely cause of any warning on its trajectory's energy.", "known_errors": ["Against 15 barriers of small molecules on Ru, Rh, Ir and NiAl, derived from measurements (three are those of functionals that match molecular beams, one of them RPBE), the mean absolute error was 0.41 eV (46% of the mean size) in rev-vdW-DF2, 0.50 (55%) in r²SCAN+rVV10, 0.35 (39%) in optB88-vdW and 0.16 (18%) in RPBE. On average rev-vdW-DF2 put the 7 from the gas 0.56 eV (77%) too low, the 5 splittings on the surface 0.29 eV (31%) too low and the 3 recombinations 0.28 eV (22%) too high. In rev-vdW-DF2, 29 differences between them of over 0.2 eV (0.87 on average) were 58% off, and 86% had the right sign. So rev-vdW-DF2 missed our pass mark (0.2 eV and 25%, with differences under 50% off and 85% right in sign). RPBE met it. Trends between faces are barely tested. No measured case had a halogen, a precursor or a large ligand, or was on Mo or a silicide.", "A random 162 steps were searched again on PET-MAD alone, about three times as hard and from another seed. In rev-vdW-DF2 its top was over 0.1 eV lower (about 14% of a typical barrier) in 24, and that much higher in 11. Only 10 of the lower ones were converged saddles that lead to the products, and those were at most 0.5 eV lower.", "As a test of the program alone, VASP made r²SCAN+rVV10 single points on the same structures for 1099 steps of smaller fragments without spin. Its barriers differed from our DFT code's by a mean 0.004 eV (0.6% of their mean size), and by at most 0.03."], "outcome": "The top is a saddle that was converged on DFT's forces, with a negative curvature along its mode. DFT relaxations from its two sides gave the structures before and after it. Those could stop at 0.05 eV/Å, so either may be a shelf and no true minimum.", "top_above_the_reactants_eV": {"rev-vdW-DF2": 0.71, "r²SCAN+rVV10": 0.83, "optB88-vdW": 0.8, "RPBE": 0.92, "range": "0.21 eV, 26% of their mean size (0.12 eV without RPBE)"}, "reaction_energy_eV": {"rev-vdW-DF2": -0.1, "r²SCAN+rVV10": 0.0, "optB88-vdW": -0.03, "RPBE": -0.01, "range": "0.10 eV, of values near zero (0.10 eV without RPBE)", "signs": "too near zero to tell"}, "rates": {"about": "By transition-state theory, at kT/h over the highest in free energy of the top and the two sides, with no tunnelling, diffusion or count of equivalent paths. Where two fragments meet, a constant is per site, and is to be multiplied by both coverages. The adsorbate's atoms vibrate harmonically on a rigid slab, with imaginary modes and those under 50 cm⁻¹ raised to that, which understates the entropy of what is loosely bound.", "°C": [200, 300, 400], "forward": {"rev-vdW-DF2_zero_point_change_to_the_top_eV": -0.1, "rev-vdW-DF2_prefactor_over_the_top_at_300_°C_per_s": "3.1e+12", "log10_rate_constant_per_s": {"rev-vdW-DF2": [5.9, 7.1, 7.9], "r²SCAN+rVV10": [4.7, 6.1, 7.1], "optB88-vdW": [5.0, 6.3, 7.3], "RPBE": [3.7, 5.3, 6.4], "range": [2.2, 1.8, 1.5], "range_without_RPBE": [1.2, 1.0, 0.8]}}, "backward": {"rev-vdW-DF2_zero_point_change_to_the_top_eV": 0.02, "rev-vdW-DF2_prefactor_over_the_top_at_300_°C_per_s": "2.4e+12", "log10_rate_constant_per_s": {"rev-vdW-DF2": [3.5, 5.1, 6.1], "r²SCAN+rVV10": [3.4, 4.9, 6.0], "optB88-vdW": [3.3, 4.9, 6.0], "RPBE": [2.3, 4.1, 5.3], "range": [1.2, 1.0, 0.8], "range_without_RPBE": [0.2, 0.2, 0.1]}}}, "in_rev-vdW-DF2": {"apart": {"cyclo[C(O)CCHCH2CCHCHCH2]*": "O to 2 Rh; C to 1 Rh (×4); C to 2 Rh (×2)", "cyclo[CCCH2CHCHCCH2CH]*": "C to 2 Rh (×3); C to 1 Rh (×3)", "O*": "O to 2 Rh"}, "along_the_path": {"before": {"eV_against_the_top_on_the_structures_mesh": -0.51, "parting_O1–C2_Å": 1.4, "bonded": "O to 2 Rh; C to 1 Rh (×4); C to 2 Rh; C to 3 Rh"}, "top": {"eV_against_the_top_on_the_structures_mesh": 0.0, "parting_O1–C2_Å": 1.91, "bonded": "O to 2 Rh; C to 2 Rh (×2); C to 1 Rh (×3); C to 3 Rh"}, "after": {"eV_against_the_top_on_the_structures_mesh": -0.56, "parting_O1–C2_Å": 2.94, "bonded": "O to 2 Rh; C to 2 Rh (×3); C to 1 Rh (×3)"}}, "at_the_top": {"bonds_to_the_slab_Å": {"O1–Rh(s)": [1.93, 2.0], "C2–Rh(s)": [2.06, 2.42], "C3–Rh(s)": [2.0, 2.09], "C4–Rh(s)": [2.14], "C9–Rh(s)": [2.06, 2.1, 2.53], "C10–Rh(s)": [2.08], "C12–Rh(s)": [2.18]}, "own_bonds_Å": {"C2–C3": 1.43, "C3–C4": 1.47, "C4–C6": 1.52, "C6–C9": 1.53, "C9–C10": 1.47, "C10–C12": 1.49, "C2–C14": 1.51, "C12–C14": 1.54}, "bader_charge_e": -1.07, "bader_charges_e": {"O1": -0.74, "C2": 0.0, "C3": -0.18, "C4": -0.05, "C6": 0.04, "C9": -0.21, "C10": -0.1, "C12": -0.08, "C14": 0.07}, "work_function_eV": {"clean": 5.15, "with_it": 4.53}, "d_band_centre_of_the_bonded_atoms_when_clean_eV": -1.75, "largest_move_of_a_slab_atom_Å": 0.21, "wavenumbers_cm-1": "445i 150 188 219 252 286 327 347 376 397 410 433 444 484 490 553 579 654 689 724 792 817 850 862 912 923 944 968 998 1054 1071 1095 1147 1181 1192 1235 1254 1296 1318 1389 1412 2866 2880 2890 2922 2963 2974 2982", "structure_Å": "O1 0.00 0.00 1.22; C2 0.84 1.62 0.67; C3 2.14 1.07 0.43; C4 3.38 0.89 1.20; H5 3.58 -0.11 1.61; C6 3.60 2.09 2.11; H7 4.64 2.14 2.48; H8 2.96 2.03 3.02; C9 3.23 3.32 1.27; C10 2.26 4.33 1.68; H11 2.53 5.03 2.50; C12 0.80 4.01 1.55; H13 0.18 4.70 2.13; C14 0.39 2.55 1.78; H15 0.78 2.19 2.76; H16 -0.70 2.50 1.83; Rh(s) 0.68 -1.50 0.08; Rh(s) -1.53 0.23 0.07; Rh(s) 0.00 1.95 -1.17; Rh(s) 2.47 2.84 -0.63; Rh(s) 2.08 0.22 -1.37; Rh(s) 4.53 1.07 -0.60; Rh(s) 2.76 5.45 -0.01; Rh(s) 4.88 3.68 0.08; Rh(s) 0.34 4.55 -0.51"}}, "run_times": ["a search for a fragment's poses with the learned potential PET-MAD (88 atoms): 753 s on 16 vCPUs (AMD EPYC).", "a search for a step's saddles with the learned potential PET-MAD (88 atoms): 644 s on 16 vCPUs (Intel Xeon).", "rev-vdW-DF2 search for a saddle and its ends in our DFT code, with the learned potential PET-MAD choosing the steps (88 atoms): 486 s on 16 vCPUs (Intel Xeon).", "rev-vdW-DF2 relaxation of a slab in our DFT code (72 atoms): 34 s on 16 vCPUs (AMD EPYC).", "rev-vdW-DF2 single point on a slab in our DFT code, with a search for lower electronic states, 3 runs (72 to 88 atoms): 25 to 502 s each on 16 vCPUs (AMD EPYC, Intel Xeon).", "r²SCAN+rVV10 single point on a slab in our DFT code, with a search for lower electronic states, 2 runs (72 to 88 atoms): 122 to 140 s each on 16 vCPUs (AMD EPYC).", "optB88-vdW single point on a slab in our DFT code, with a search for lower electronic states, 2 runs (72 to 88 atoms): 38 to 46 s each on 16 vCPUs (AMD EPYC).", "RPBE single point on a slab in our DFT code, with a search for lower electronic states, 2 runs (72 to 88 atoms): 29 to 38 s each on 16 vCPUs (AMD EPYC).", "searches for saddles and their ends with a learned potential, and not DFT (88 atoms): 22 s on one shared H100.", "rev-vdW-DF2 force constants of an adsorbate by finite differences in our DFT code, 3 runs (88 atoms): 771 to 2,479 s each on 16 vCPUs (Intel Xeon)."]}